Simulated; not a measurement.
{"formula": "Cs2Ag2CaCl6", "space_group": "C2/m", "property": "refractive index and optical absorption", "method": {"name": "r²SCAN+rVV10 by independent particles, moved to HSE06's gap, without excitons, local fields, phonons or spin–orbit coupling", "program": "dft", "known_error": "In our tests on 54 crystals with direct gaps over 1.2 eV, it missed the refractive index measured below the gap by 3% on average, while Abbe numbers were about a quarter too high, and absorption near the edge was often only half the measured."}, "notes": ["The onsets rest on HSE06's gap, which is too narrow in such halides, and leave out excitons, which lower a real edge and so take back part of that error. In our tests on five, that gap lay from 1.5 eV under the measured edge of absorption to 0.3 above it.", "The remaining notes are on the crystal's structure and ground state.", "r²SCAN+rVV10 puts Cu's and Ag's filled d levels too high, so such a compound's gap is typically 1 to 2 eV too narrow, and can close."], "values": {"refractive_index_at_long_wavelengths": 1.72, "electronic_permittivity": 2.97, "refractive_index_at_589_nm": 1.75, "refractive_index_at_589_nm_by_polarisation": {"at 9° from c": 1.73, "along b": 1.74, "nearly perpendicular to the bc plane": 1.78}, "birefringence_at_long_wavelengths": 0.051, "birefringence_at_589_nm": 0.055, "abbe_number": 38, "onset_of_direct_absorption_at_1_per_μm_eV": 4.67, "onset_above_band_gap_eV": 0.25, "onset_of_direct_absorption_at_10_per_μm_eV": 5.44, "direct_absorption_at_589_nm_per_μm": 0, "efficiency_of_an_ideal_solar_cell_0.5_μm_thick_by_direct_absorption_percent": 0.0}, "structure": {"cell": {"a": 14.073, "b": 7.395, "c": 7.383, "beta": 119.62}, "sites": [["Cs", "4i", 0.2416, 0, 0.7012], ["Ag", "4i", 0.4177, 0, 0.2906], ["Ca", "2a", 0, 0, 0], ["Cl", "4i", 0.2208, 0, 0.1577], ["Cl", "8j", 0.0417, 0.2505, 0.2965]], "relaxed_in": "r²SCAN+rVV10", "starting_structure": "a calculated one from the Alexandria database"}, "ground_state": {"method": "r²SCAN+rVV10", "program": "dft", "energy_above_hull_meV_per_atom": 56, "magnetic_order": "none"}, "notes_on_the_results": {"notes": ["Every transition is moved up by 0.96 eV, which makes the least direct gap 4.52 eV, as in HSE06. The band gap in HSE06 is 4.42 eV, and without phonons nothing is absorbed between the two.", "The transition across r²SCAN+rVV10's least direct gap, at Γ, is forbidden or nearly so: its Kane energy 2|p|²/m is under 0.01 eV. The first transition at that point whose mean Kane energy is 1 eV or more lies 0.07 eV higher.", "Some polarisation reaches 1 per μm at 4.60 eV, and at 5.23 eV all of them do, a spread of 0.64 eV. The first polarisation lies along b and the last perpendicular to the ab plane, 90° apart.", "Up to 12 eV, the mean ε₂, smoothed by 0.1 eV, has peaks of 1.1 at 6.1 eV and 3.9 at 8.3 eV."]}, "run_times": {"this_property": ["HSE06 single point with band energies (11 atoms, 16 k-points, bands at 3 k-points): 24 s on 16 vCPUs (Intel Xeon).", "r²SCAN+rVV10 single point with independent-particle optics (11 atoms, 60 k-points, 118 bands, k·p interpolation between the k-points): 2.1 min on 4 vCPUs (Intel Xeon).", "r²SCAN+rVV10 single point with independent-particle optics (11 atoms, 60 k-points, 1 k-point for the optics, 34 empty bands): 39 s on 4 vCPUs (Intel Xeon).", "Together these used 17 vCPU-minutes."]}}